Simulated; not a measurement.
{"formula": "Pb2O(SeO4)", "space_group": "C2/m", "property": "quasiparticle band gap", "method": {"name": "G₀W₀ from r²SCAN, without phonons or spin–orbit coupling, but for the values that name the coupling", "program": "dft", "known_error": "In our tests on nine simple compounds of Tl, Pb or Bi, G₀W₀ from r²SCAN was 0.3 eV too wide on average with spin–orbit coupling."}, "notes": ["For the gap with spin–orbit coupling, each band edge is moved as the coupling moves it in r²SCAN.", "Excitons absorb light below this gap: by some tens of meV in a covalent semiconductor, by up to several tenths of an eV in an oxide, and by 1 to 4 eV where molecular ions or separate groups, such as NO₂⁻ or VO₄³⁻, hold them.", "The DFT code gives the quasiparticle levels, and our own scripts extrapolate them in plane waves and k-points and interpolate them onto a denser mesh of k-points.", "Coordinates of k are in the reciprocal axes of the conventional cell."], "values": {"band_gap_eV": 4.48, "gap_type": "indirect", "valence_top_at": "near k = (0, 0.56, 0)", "conduction_bottom_at": "zone-boundary point k = (1, 0, −0.5)", "least_direct_gap_eV": 4.82, "least_direct_gap_at": "zone-boundary point k = (1, 0, −0.5)", "numerical_error_eV": 0.07, "quasiparticle_weight_at_valence_top": 0.78, "quasiparticle_weight_at_conduction_bottom": 0.83, "gap_between_the_same_states_in_r²SCAN_eV": 2.94, "gap_between_the_same_states_with_bare_exchange_eV": 10.4, "band_gap_with_spin_orbit_eV": 4.43, "least_direct_gap_with_spin_orbit_eV": 4.74}, "structure": {"cell": {"a": 14.093, "b": 5.75, "c": 7.21, "beta": 114.62}, "sites": [["Pb", "4i", 0.0186, 0, 0.2633], ["Pb", "4i", 0.3579, 0, 0.8894], ["Se", "4i", 0.3325, 0, 0.3405], ["O", "4g", 0, 0.2465, 0], ["O", "4i", 0.2091, 0, 0.3058], ["O", "4i", 0.4092, 0, 0.5871], ["O", "8j", 0.1458, 0.2686, 0.7718]], "relaxed_in": "r²SCAN", "starting_structure": "a calculated one from the Open Quantum Materials Database"}, "ground_state": {"method": "r²SCAN", "program": "dft", "energy_above_hull_meV_per_atom": 0, "band_gap_eV": 2.94, "band_gap_with_spin_orbit_eV": 2.89, "magnetic_order": "none"}, "notes_on_the_results": {"notes": ["On 30 k-points, with the screening and the empty bands cut off at 100 eV, G₀W₀'s gap is an unconverged 4.21 eV. Extrapolating the mesh, from 12 and 30 points, changes that by −0.01 eV. Extrapolating the basis, by runs with harder PAW files and cutoffs of up to 260 eV on a coarser mesh, and by a remainder that is fitted to higher cutoffs in small cells, changes it by +0.28 eV. An edge lies between the mesh's points, where the correction is interpolated. The numerical error is about ±0.07 eV, mostly from the basis."]}, "run_times": {"this_property": ["G₀W₀@r²SCAN quasiparticle energies with their ground state, 3 runs (16 atoms): from 28 s (6 k-points, 677 bands, 100 eV screening cutoff) to 66 s (6 k-points, 739 bands, 105 eV screening cutoff) on 4 vCPUs (Intel Xeon), summing to 2.3 min.", "G₀W₀@r²SCAN quasiparticle energies with their ground state, 2 runs (16 atoms): 19 s (30 k-points, 677 bands, 100 eV screening cutoff) and 22 s (6 k-points, 1,368 bands, 165 eV screening cutoff) on 16 vCPUs (AMD EPYC).", "G₀W₀@r²SCAN quasiparticle energies with their ground state (16 atoms, 6 k-points, 2,618 bands, 260 eV screening cutoff): 70 s on 60 vCPUs (Intel Xeon).", "r²SCAN single point with band energies, 2 runs (16 atoms, 48 k-points): 14 s (bands at 3 k-points) and 19 s (bands at 14 k-points) on 4 vCPUs (Intel Xeon).", "r²SCAN+SOC single point with band energies (16 atoms, 48 k-points, with a search for the band edges over many further k-points): 18 s on 16 vCPUs (Intel Xeon).", "Together these used 97 vCPU-minutes."]}}